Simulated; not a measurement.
{"formula": "Tl3Sc2VSe6", "space_group": "C2/m", "property": "electric field gradients and quadrupole couplings", "method": {"name": "r²SCAN+rVV10", "program": "dft", "known_error": "In our tests on 74 crystals, none a known magnet or with a U, 83 quadrupole couplings lay typically 10% from the measured ones, but small ones can be far off, and in four salts with nearly degenerate d orbitals Fe's Mössbauer splittings were mostly 1.6 to 3 times too large."}, "notes": ["The gradients are for atoms at rest. Vzz is the tensor's principal value of largest size. A coupling is the size of eQVzz/h, for the isotope's tabulated quadrupole moment Q (Stone, IAEA, INDC(NDS)-0833, 2021). A site's number counts its element's sites in the structure's order.", "Spin–orbit coupling is left out, which can move the gradients at and beside Tl. In our tests it moved some heavy elements' by next to nothing, and Bi's in Bi₂Se₃ by over half.", "We haven't compared a gradient at Tl1 and Tl2 with measurement, so the known error doesn't cover it.", "The gradients are those of the magnetic state, whose order, uneven filling of the orbitals or slight distortion can give a site a gradient or an asymmetry that the structure's symmetry forbids. Where it makes a site's atoms differ, the largest is given. An NQR line leaves out the hyperfine field of that order, which would split it.", "The remaining notes are on the crystal's structure and ground state.", "Without a U, r²SCAN+rVV10 can turn an insulating sulfide or selenide with moments into a metal, as r²SCAN did GaV₄S₈ in our tests, though most such metals had no gap in HSE06 either.", "r²SCAN+rVV10 can give a metal moments that are too large, or that the real one lacks, and can choose the wrong order."], "caution": "Some of these results are doubtful; see the notes after them.", "values": {"sites": {"Tl1": {"Vzz_1e21_V_per_m2": -9.04, "asymmetry": 0.03}, "Tl2": {"Vzz_1e21_V_per_m2": -9.05, "asymmetry": 0.11}, "Sc": {"Vzz_1e21_V_per_m2": -0.25, "asymmetry": 0.36, "isotope": "45Sc", "quadrupole_coupling_size_MHz": 1.32, "highest_NQR_line_MHz": 0.279}, "V": {"Vzz_1e21_V_per_m2": -6.41, "asymmetry": 0.08, "Vzz_axis": "towards a neighbouring Se", "isotope": "51V", "quadrupole_coupling_size_MHz": 8.06, "highest_NQR_line_MHz": 1.73}, "Se1": {"Vzz_1e21_V_per_m2": 4.85, "asymmetry": 0.57}, "Se2": {"Vzz_1e21_V_per_m2": 4.96, "asymmetry": 0.99}}}, "structure": {"cell": {"a": 6.763, "b": 11.564, "c": 7.952, "beta": 106.64}, "sites": [["Tl", "2a", 0, 0, 0], ["Tl", "4g", 0, 0.3285, 0], ["Sc", "4h", 0, 0.1655, 0.5], ["V", "2d", 0, 0.5, 0.5], ["Se", "4i", 0.2406, 0, 0.6984], ["Se", "8j", 0.225, 0.3397, 0.6909]], "relaxed_in": "r²SCAN+rVV10", "starting_structure": "a calculated one from the Alexandria database"}, "ground_state": {"method": "r²SCAN+rVV10", "program": "dft", "energy_above_hull_meV_per_atom": 22, "magnetic_order": "ferromagnetic"}, "notes_on_the_results": {"notes": ["By Löwdin's projections, V's d orbitals hold 3.62 electrons, and dxy + dx²−y² − (dxz + dyz)/2 − dz² is −0.54, with z along the axis of Vzz. These counts move charge from anions to cations, so they compare only between sites with like neighbours, and to about 0.03 electron. A positive imbalance makes Vzz more positive, but uneven p orbitals, which aren't counted, often outweigh it.", "At Tl1, Tl2, Sc, Se1 and Se2, a coarser mesh of k-points may change the gradient by up to a quarter, or by 0.04 × 10²¹ V/m² where it is small.", "Where the asymmetry is near 1, Vzz's sign and axis say little."]}, "run_times": {"this_property": ["r²SCAN+rVV10 single point with electric field gradients, 2 runs (12 atoms, spin-polarised): 1.9 min (360 k-points) and 3.6 min (648 k-points) on 16 vCPUs (Intel Xeon).", "r²SCAN+rVV10 single point (12 atoms, 360 k-points, spin-polarised): 2.5 min on 16 vCPUs (Intel Xeon).", "Together these used 2.1 vCPU-hours."]}}